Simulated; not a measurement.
{"title": "A matched pair for the selective deposition of Mo: Mo(NMe₂)₄, with SiMe₂(NMe₂)₂ as the inhibitor, on TiN(100) and on SiO₂", "precursor": "Mo(NMe₂)₄ [tetrakis(dimethylamido)molybdenum]", "inhibitor": "SiMe₂(NMe₂)₂ [bis(dimethylamino)dimethylsilane]", "co-reactant": "H₂ [hydrogen]", "series": ["Selective deposition: each precursor, after SiMe₂(NMe₂)₂ [bis(dimethylamino)dimethylsilane], on two surfaces. The first is bare TiN(100), and the second is amorphous SiO₂ with 4.1 OH per nm²", "Selective deposition: Mo(NMe₂)₄ [tetrakis(dimethylamido)molybdenum], after each inhibitor, on two surfaces. The first is bare TiN(100), and the second is amorphous SiO₂ with 4.1 OH per nm²"], "method": "Plane-wave PAW DFT, on periodic slabs. Learned potentials quenched any glass and proposed the poses and paths, and r²SCAN+rVV10 refined the lowest, so it gives the structures, bond lengths and charges. The other functionals' energies are single points on those structures, with hybrids only where the slab has a gap. A lower pose or path may exist, and only a few sorts of first reaction were searched. On a layer those were up to three sorts at what is left of the surface, and one attack on the inhibitor.", "known_errors": "Such calculations failed our test of whether they predict a measured selectivity. A kinetic rule, which we fixed beforehand, turned their energies into a call of growth on one surface, on the other, or with no selectivity. It was right for 22 of 50 published cases (44%), where always saying “no selectivity” is right for 25. Of the 25 selective cases it got 6 and had 3 backwards, and it called 9 of the other 25 selective. Where all the functionals agreed it was right for 19 of 38. On 24 further cases it got 11, as does that same guess. This tests the slabs, the energies and that rule together, and says nothing of any one energy's accuracy. The simpler comparisons of rates that are given here weren't tested themselves, and neither they nor the methods' agreement should be read as a forecast of whether or where a film grows. Each surface is one small, ideal patch, which is taken to stay as it is. A rate is that of the most reactive site that was found, however scarce, so a face with few such sites can seem as reactive as one with many. Steps, grain boundaries, dirt, later reactions, the precursor's decomposition in the gas and the growth of nuclei are left out, so a ratio of first steps' rates isn't a film's selectivity. This method's transition states missed our check against measurements: r²SCAN+rVV10 put 18 of 19, mostly of small molecules on silicon and metals, lower against the gas than experiments do, and was off by 0.38 eV on average (76% of their mean size, or 3.7 decades in a rate at 250 °C), and rev-vdW-DF2 by 0.30 eV (59%). A second check judged r²SCAN+rVV10's mean errors by pass marks that we fixed beforehand. Its measurements are mostly of small molecules, and its desorptions mostly of weakly bound ones, near 200 K. The 55 free-energy barriers to desorption from metals were 22% off, mostly too high, which passes, but is no better than guessing one value for all (rev-vdW-DF2 was 30% off, mostly too low, and misses). Without Au and Ag r²SCAN+rVV10's error is 32%, which would miss. The 31 on bare oxides and graphite were 18% off, which passes (rev-vdW-DF2 was 29% off, and misses). The 20 prefactors of desorption were 1.5 decades off, mostly too high, which only just passes, but is no better than guessing one value for all. The 16 free-energy barriers to a first reaction on metals were 26% off, mostly too low, which misses (rev-vdW-DF2 was 26% off, mostly too low, and misses). The 14 free-energy barriers to a layer's decomposition on metals were 51% off, mostly too high, which misses, and is no better than guessing one value for all (rev-vdW-DF2 was 50% off, and misses). The worst was four times too high, in a perfect layer that left its fragments no free site, and 3 more layers gave no value. The 10 chances that a precursor reacts at a collision were 4.2 decades off, too high in 8, which misses, and is no better than guessing one value for all (rev-vdW-DF2 was 4.0 decades off, too high in 8, and misses). About half of those references are our estimates from the dose that saturates a face, whereas the calculation is for its best site. The 12 chances that H₂ or CH₄ reacts at a collision with a metal were 1.6 decades off, too high in 12, which passes (rev-vdW-DF2 was 1.0 decades off, too high in 10, and passes). The 43 full layers' densities were 27% off, which misses. On metals the outcome was right for 42 of 43 molecules that react on heating, and 18 of 27 that leave whole, which misses. Another 5 of its slowest cases hadn't ended. No rate was checked for a precursor of Mo, Ru or Hf, on a native oxide, or for any precursor on a layer. The SiO₂ slab isn't in its lowest form. The values here count from the slab as it was prepared, unless they say otherwise.", "definitions": "Energies are electronic ones, in eV, with no zero-point term. A binding energy, a top and a reaction energy count from the surface and the molecule apart, and are negative where they lie lower. A reaction's top is its highest saddle, or what stands in for one, and its products may lie higher still. Its barrier is that top above the whole molecule's bound state, as it's given. No barrier was searched between that state and the gas or a path's start, so the desorption barrier is taken as the binding's size. A reaction's values are those of the site where its path was followed, and its product may lie lower at another. A table of the fastest reaction's rates takes each method's own fastest at each temperature. But on a layer each reaction's way in from the gas was followed too, and gives the top where it's the harder step. A layer's loss counts from the intact layer, with any co-reactant apart. It's that of one of the better-held molecules, so a weaker one may go sooner, and the last ones later. A method that has no value for it is given r²SCAN+rVV10's in the fates. Those and the uptakes are a freshly dosed layer's, before any co-reactant. A star marks what is bound to the surface, and ·H a molecule or ligand that has taken up a hydrogen.", "rates": {"about": "Rates are by transition-state theory, from each named method's energies on r²SCAN+rVV10's structures, with a value for each temperature. The spread is the range of the methods' logarithms. rev-vdW-DF2 and optB88-vdW are close kin, so their agreement shows little. Gases are ideal, with their translation, rigid rotation, symmetry number and spin. Calculated vibrations are r²SCAN+rVV10's harmonic ones, of the whole molecule and of the surface's light atoms that it engages. A small imaginary one counts as real, and any under 50 cm⁻¹ is raised to that. Estimated vibrations come from a rule of ours, which turns a gas's rigid motions into soft vibrations and is fitted to calculated ones, so their prefactors are only typical ones. On 919 calculated states, most of them outside that fit, it misses the free energy's thermal part by 12% on average (about 13-fold in a rate at 280 °C), and by far more with bulky ligands, so it's shifted to match a like calculated state where there is one. For a bulky precursor that is bonded or reacting on an insulator's layer, that shift instead comes from fits of ours to how tightly its structure is held, made on about 4,000 calculated states. With each face left out in turn, they miss those states' thermal part by 5% on average (about threefold in a rate at 250 °C). They're less sure in the most crowded states, and at a top that is no saddle. On a conductor's layer the same fits are used, and are less sure, since they were made on insulators. They're corrected there by half of their mean miss on the clean face, for that precursor or else for others. Every site is taken to cover 0.2 nm², to match the calculated one, to ignore its neighbours and to trap each molecule that strikes it while it's empty. Desorption follows from that by detailed balance. “At once” marks a constant over kT/h, about 10¹³ s⁻¹, where this theory fails and no spread is given. A reaction's rate is how fast an unreacted site is converted for good, if that were its only reaction. A product can fall back until its by-product leaves, or until a further step uses it up, which is assumed to take a second. Only the time that a site spends unreacted is counted, so a rate can exceed that step's. A reaction with no barrier, whose product lies below the bound molecule, is taken straight from the gas, with no wait as that molecule, so its rate is an upper limit. A layer's group that leaves as a molecule counts as lost only once it's in the gas. An H atom that splits off an arriving molecule on a metal is assumed not to return. The rate includes the wait for a molecule, so it can't exceed the collisions, and methods that all reach that limit may still differ on the barrier. Tunnelling, other conformers and a weakly bound molecule's free gliding are left out, so the spread isn't the whole error. These are single steps on an ideal face, and not rates of growth.", "celsius": [150, 250, 350], "pressures_Pa": {"precursor": 10, "inhibitor": 100, "co-reactant": 100}}, "surfaces": {"TiN(100)": {"is": "bare TiN(100)", "work_function_eV": {"r²SCAN+rVV10": 2.79}}, "SiO₂": {"is": "amorphous SiO₂ with 4.1 OH per nm²", "note": "This is one patch of 1.5 nm² of one glass, whose sites differ from each other and from other patches'. It has strained small rings, and hollows about 5 Å deep.", "slab's_band_edges_from_the_vacuum_eV": {"r²SCAN+rVV10": {"highest_filled": -8.15, "lowest_empty": -1.93}, "HSE06-D3(BJ)": {"highest_filled": -9.09, "lowest_empty": -1.75}}}}, "precursor_on_the_clean_surfaces": {"TiN(100)": {"cell": "1.16 nm², 104 atoms before the gas, 3×3 k-points and 510 eV", "doubts": ["Some of these results are doubtful; see the notes after them."], "whole_molecule": {"held_by": "1 bond between its Mo and the face's N and 3 bonds between its N and the face's Ti", "shortest_distances_Å": {"its Mo to the face's N": 2.13, "its N to the face's Ti": 2.14}, "its_most_stretched_bond": "Mo–N, by 17%", "bader_charge_of_the_bound_molecule_e": -0.8, "binding_energy_eV": {"r²SCAN+rVV10": -3.27, "rev-vdW-DF2": -2.51, "optB88-vdW": -2.83, "spread": "0.76 eV (23%)"}, "vibrations": "calculated", "desorption": {"log10_prefactor_per_second_at_250_C": 22.4, "log10_rate_constant_per_second": {"r²SCAN+rVV10": [-15.4, -8.1, -3.3], "rev-vdW-DF2": [-6.3, -0.8, 2.9], "optB88-vdW": [-10.1, -3.9, 0.3], "spread": [9.1, 7.3, 6.2]}}}, "fastest_reaction_by_r²SCAN+rVV10_at_250_C": {"equation": "Mo(NMe₂)₄ → C₈H₂₃MoN₄* + H*, by C–H scission, on the face's metal atoms", "doubts": ["Some of these results are doubtful; see the notes after them."], "sort": "scission of one of its C–H bonds on the face's metal atoms", "lengths_at_its_top_Å": {"C–H, parting": 1.37}, "bader_charge_of_the_gas's_atoms_at_its_end_e": -1.11, "reaction_energy_eV": {"r²SCAN+rVV10": -3.65, "rev-vdW-DF2": -3.09, "optB88-vdW": -3.36, "spread": "0.56 eV (15%)"}, "vibrations": "calculated", "log10_prefactor_per_second_at_250_C": 11.7, "notes_on_the_results": {"doubts": ["By r²SCAN+rVV10 at 250 °C its H could return within a second, so its rate holds only if that H is carried off.", "On its path the molecule comes near its periodic image, so the values include that contact."]}}, "other_reactions": [{"equation": "Mo(NMe₂)₄ → Mo(NMe₂)₃* + NMe₂*", "doubts": ["Some of these results are doubtful; see the notes after them."], "r²SCAN+rVV10": {"reaction_energy_eV": -3.15}, "notes_on_the_results": {"doubts": ["At 250 °C its product mostly falls back.", "One of its bonds parts where no saddle was located, so its saddle is that of another stage.", "On its path the molecule comes near its periodic image, so the values include that contact."]}}], "notes_on_the_results": {"doubts": ["The bound molecule comes within 2.9 Å of its periodic image, so its energy includes that contact."]}}, "SiO₂": {"cell": "1.45 nm², 101 atoms before the gas, 1×1 k-points and 540 eV", "whole_molecule": {"held_by": "2 hydrogen bonds between its N and the face's H", "shortest_distances_Å": {"its N to the face's H": 1.6}, "bader_charge_of_the_bound_molecule_e": 0.19, "binding_energy_eV": {"r²SCAN+rVV10": -1.38, "rev-vdW-DF2": -1.27, "optB88-vdW": -1.58, "HSE06-D3(BJ)": -1.42, "ωB97M-V": -1.3, "spread": "0.31 eV (22%)"}, "vibrations": "calculated", "desorption": {"log10_prefactor_per_second_at_250_C": 19.6, "log10_rate_constant_per_second": {"r²SCAN+rVV10": [4.1, 7.1, 9.1], "rev-vdW-DF2": [5.4, 8.1, 10.0], "optB88-vdW": [1.8, 7.5], "HSE06-D3(BJ)": [3.7, 6.7, 8.8], "ωB97M-V": [5.1, 7.9, 9.8]}}}, "fastest_reaction_by_r²SCAN+rVV10_at_250_C": {"equation": "O–H* + Mo(NMe₂)₄ → O–Mo(NMe₂)₃* + HNMe₂", "doubts": ["Some of these results are doubtful; see the notes after them."], "sort": "exchange of its NMe₂ with the face's O–H", "reaction_energy_with_the_by_product_in_the_gas_eV": {"r²SCAN+rVV10": -1.19, "rev-vdW-DF2": -1.06, "optB88-vdW": -1.35, "HSE06-D3(BJ)": -1.28, "ωB97M-V": -1.29, "spread": "0.29 eV (24%)"}, "desorption_barrier_of_the_by_product_eV": {"r²SCAN+rVV10": 0.58, "rev-vdW-DF2": 0.45, "optB88-vdW": 0.6, "HSE06-D3(BJ)": 0.39, "ωB97M-V": 0.6, "spread": "0.21 eV (36%)"}, "vibrations": "calculated", "notes_on_the_results": {"doubts": ["No barrier was found on the path to its product, so its rate is an upper limit."]}}}}, "inhibitor_on_the_clean_surfaces": {"TiN(100)": {"cell": "1.16 nm², 104 atoms before the gas, 3×3 k-points and 510 eV", "whole_molecule": {"held_by": "2 bonds between its N and the face's Ti", "shortest_distances_Å": {"its N to the face's Ti": 2.5}, "its_most_stretched_bond": "Si–N, by 4%", "bader_charge_of_the_bound_molecule_e": -0.07, "binding_energy_eV": {"r²SCAN+rVV10": -1.43, "rev-vdW-DF2": -1.17, "optB88-vdW": -1.4, "spread": "0.26 eV (18%)"}, "vibrations": "calculated", "desorption": {"log10_prefactor_per_second_at_250_C": 20.5, "log10_rate_constant_per_second": {"r²SCAN+rVV10": [7.8, 9.8], "rev-vdW-DF2": [7.9, 10.3, 11.9], "optB88-vdW": [10.1]}}}, "fastest_reaction_by_r²SCAN+rVV10_at_250_C": {"equation": "SiMe₂(NMe₂)₂ → SiMe₂(NMe₂)* + NMe₂*", "doubts": ["Some of these results are doubtful; see the notes after them."], "sort": "scission of its Si–NMe₂ bond", "lengths_at_its_top_Å": {"Si–N, parting": 2.28}, "bader_charge_of_the_gas's_atoms_at_its_end_e": 0.17, "reaction_energy_eV": {"r²SCAN+rVV10": -1.52, "rev-vdW-DF2": -1.19, "optB88-vdW": -1.42, "spread": "0.33 eV (22%)"}, "vibrations": "calculated", "log10_prefactor_per_second_at_250_C": 11.1, "notes_on_the_results": {"doubts": ["Its reaction energy is that of a lower form of the product, to which no way was calculated."]}}, "other_reactions": [{"equation": "SiMe₂(NMe₂)₂ → C₆H₁₇N₂Si* + H*, by C–H scission, with the H going to the face's N", "r²SCAN+rVV10": {"reaction_energy_eV": -0.26}, "notes_on_the_results": {"doubts": ["At 250 °C its product mostly falls back."]}}, {"equation": "SiMe₂(NMe₂)₂ → C₆H₁₇N₂Si* + H*, by C–H scission, on the face's metal atoms", "r²SCAN+rVV10": {"reaction_energy_eV": -1.25}}]}, "SiO₂": {"cell": "1.45 nm², 101 atoms before the gas, 1×1 k-points and 540 eV", "whole_molecule": {"held_by": "2 hydrogen bonds between its N and the face's H", "shortest_distances_Å": {"its N to the face's H": 1.6}, "bader_charge_of_the_bound_molecule_e": 0.17, "binding_energy_eV": {"r²SCAN+rVV10": -1.3, "rev-vdW-DF2": -1.23, "optB88-vdW": -1.45, "HSE06-D3(BJ)": -1.28, "ωB97M-V": -1.21, "spread": "0.24 eV (18%)"}, "vibrations": "calculated", "desorption": {"log10_prefactor_per_second_at_250_C": 20.2, "log10_rate_constant_per_second": {"r²SCAN+rVV10": [5.7, 8.5, 10.3], "rev-vdW-DF2": [6.5, 9.1, 10.9], "optB88-vdW": [3.9, 7.0, 9.1], "HSE06-D3(BJ)": [5.9, 10.4], "ωB97M-V": [6.7, 9.3, 11.0]}}}, "fastest_reaction_by_r²SCAN+rVV10_at_250_C": {"equation": "O–H* + SiMe₂(NMe₂)₂ → O–SiMe₂(NMe₂)* + HNMe₂", "sort": "exchange of its NMe₂ with the face's O–H", "lengths_at_its_top_Å": {"O–H, parting": 1.95, "H–N, forming": 1.02, "Si–O, forming": 2.2}, "desorption_barrier_of_the_by_product_eV": {"r²SCAN+rVV10": 0.41, "rev-vdW-DF2": 0.37, "optB88-vdW": 0.54, "HSE06-D3(BJ)": 0.41, "ωB97M-V": 0.45, "spread": "0.17 eV (41%)"}, "vibrations": "calculated", "log10_prefactor_per_second_at_250_C": 11.3}}}, "inhibitor_layers": {"TiN(100)": {"form": "a layer of SiC₄H₁₂N and C₂H₆N from SiMe₂(NMe₂)₂, held by Si–N and N–Ti bonds (SiMe₂(NMe₂)₂ → SiC₄H₁₂N* + C₂H₆N*)", "molecules_in_the_cell": 2, "molecules_per_nm2": 1.1, "height_Å": 4.0, "bonds_to_the_face_of_its_largest_fragment": {"Si–N": {"for_each_molecule": 1.0, "mean_Å": 1.73}, "N–Ti": {"for_each_molecule": 1.0, "mean_Å": 2.36}}, "share_of_the_face_hidden_from_above": 0.72, "widest_opening_from_above_Å": 2.9, "widest_opening_with_one_missing_Å": 9.0, "energy_of_adding_the_first_eV": {"r²SCAN+rVV10": -1.53, "rev-vdW-DF2": -1.19, "optB88-vdW": -1.41, "spread": "0.34 eV (22%)"}, "loss_by_heat": {"equation": "C₄H₁₂NSi* → CH₃* + C₃H₉NSi*", "doubts": ["Only the scission of one of each molecule's Si–C bonds was searched. Its other bonds may part far sooner.", "Some of these results are doubtful; see the notes after them."], "reaction_energy_eV": {"r²SCAN+rVV10": 1.44, "rev-vdW-DF2": 1.49, "optB88-vdW": 1.44, "spread": "0.05 eV (3%)"}, "vibrations": "calculated and estimated", "log10_rate_of_crossing_its_top_per_molecule_per_second": {"r²SCAN+rVV10": [-7.1, -3.3, -0.7], "rev-vdW-DF2": [-7.4, -3.5, -0.9], "optB88-vdW": [-7.6, -3.6, -1.0], "spread": [0.5, 0.3, 0.3]}, "notes_on_the_results": {"doubts": ["By r²SCAN+rVV10 at 250 °C its product mostly falls back, so its rate of crossing is an upper limit on its decomposing by this path.", "In C₄H₁₂NSi* → CH₃* + C₃H₉NSi* nothing was followed to the gas. Its products lie where the path ended, which may be far above their lowest places. So the molecule may decompose nearly as fast as it crosses that top."]}}, "loss_by_H₂": {"equation": "C₄H₁₂NSi* + H₂ → C₄H₁₃NSi + H*", "reaction_energy_with_the_by_product_in_the_gas_eV": {"r²SCAN+rVV10": 2.09, "rev-vdW-DF2": 1.86, "optB88-vdW": 2.05, "spread": "0.23 eV (11%)"}, "vibrations": "calculated", "log10_rate_per_molecule_per_second": {"r²SCAN+rVV10": [-24.6, -19.1, -15.4], "rev-vdW-DF2": [-23.7, -18.4, -14.8], "optB88-vdW": [-23.7, -18.4, -14.8], "spread": [0.9, 0.7, 0.6]}, "notes_on_the_results": {"doubts": ["Bonds other than its own changed too, and the energies include that."]}}}, "SiO₂": {"form": "a layer of SiC₄H₁₂N from SiMe₂(NMe₂)₂, held by Si–O bonds, in place of some of the face's H (SiMe₂(NMe₂)₂ + H* → SiC₄H₁₂N* + C₂H₇N)", "molecules_in_the_cell": 3, "molecules_per_nm2": 2.1, "height_Å": 3.8, "bonds_to_the_face": {"Si–O": {"for_each_molecule": 1.0, "mean_Å": 1.68}}, "share_of_the_face_hidden_from_above": 0.74, "widest_opening_from_above_Å": 4.0, "widest_opening_with_one_missing_Å": 6.1, "face's_protons_left_in_the_cell": {"O–H": 3}, "energy_of_adding_the_first_eV": {"r²SCAN+rVV10": -1.47, "rev-vdW-DF2": -1.4, "optB88-vdW": -1.56, "HSE06-D3(BJ)": -1.49, "ωB97M-V": -1.41, "spread": "0.16 eV (11%)"}, "loss_by_heat": {"equation": "C₄H₁₂NOSi* + H* → C₄H₁₃NOSi", "doubts": ["Some of these results are doubtful; see the notes after them."], "reaction_energy_with_the_by_product_in_the_gas_eV": {"r²SCAN+rVV10": 2.52, "rev-vdW-DF2": 2.26, "optB88-vdW": 2.59, "HSE06-D3(BJ)": 2.54, "ωB97M-V": 2.56, "spread": "0.33 eV (13%)"}, "vibrations": "calculated", "log10_rate_per_molecule_per_second": {"r²SCAN+rVV10": [-11.2, -6.6, -3.4], "rev-vdW-DF2": [-9.2, -4.9, -2.0], "optB88-vdW": [-10.5, -5.7, -2.6], "HSE06-D3(BJ)": [-10.9, -6.3, -3.2], "ωB97M-V": [-10.9, -6.3, -3.2], "spread": [2.0, 1.7, 1.4]}, "notes_on_the_results": {"doubts": ["Another proposed path, which might be lower, came to nothing in DFT.", "A path with a saddle 0.22 eV lower was passed over, for its poorer product or its other stages.", "The layer is crowded, in that its weakest molecule gains 0.5 eV less than a lone one in r²SCAN+rVV10. Any one molecule's loss can relieve that, so a fast loss may only thin the layer."]}}, "loss_by_H₂": {"equation": "C₄H₁₂NSi* + H₂ → C₄H₁₃NSi + H*", "doubts": ["Some of these results are doubtful; see the notes after them."], "reaction_energy_with_the_by_product_in_the_gas_eV": {"r²SCAN+rVV10": 1.38, "rev-vdW-DF2": 1.21, "optB88-vdW": 1.52, "HSE06-D3(BJ)": 1.34, "ωB97M-V": 1.49, "spread": "0.31 eV (22%)"}, "vibrations": "calculated", "log10_rate_per_molecule_per_second": {"r²SCAN+rVV10": [-27.7, -21.8, -17.7], "rev-vdW-DF2": [-26.4, -20.7, -16.8], "optB88-vdW": [-27.9, -21.9, -17.8], "HSE06-D3(BJ)": [-27.3, -21.4, -17.4], "ωB97M-V": [-30.0, -23.6, -19.2], "spread": [3.6, 2.9, 2.4]}, "notes_on_the_results": {"doubts": ["The layer is crowded, in that its weakest molecule gains 0.5 eV less than a lone one in r²SCAN+rVV10. Any one molecule's loss can relieve that, so a fast loss may only thin the layer."]}}}}, "precursor_on_a_full_layer": {"TiN(100)": {"note": "These take the layer as given, though r²SCAN+rVV10 doesn't show it to stay at 350 °C.", "cell": "1.78 nm², with 214 atoms in the slab and its layer, 2×2 k-points and a cutoff of 510 eV", "not_searched": ["The clean face's reaction Mo(NMe₂)₄ → Mo(NMe₂)₃* + NMe₂* wasn't searched here."], "whole_molecule": {"held_by": "no bond or hydrogen bond, going by distances", "shortest_distances_Å": {"its H to the face's Ti": 2.99}, "height_of_its_Mo_above_the_undisturbed_layer's_highest_heavy_atom_Å": 3.0, "bader_charge_of_the_bound_molecule_e": -0.01, "binding_energy_eV": {"r²SCAN+rVV10": -0.77, "rev-vdW-DF2": -0.61, "optB88-vdW": -0.92, "spread": "0.31 eV (40%)"}, "vibrations": "estimated", "desorption": {"log10_prefactor_per_second_at_250_C": 18.6, "log10_rate_constant_per_second": {"r²SCAN+rVV10": [10.8, 12.3, "at once"], "rev-vdW-DF2": [12.7, "at once", "at once"], "optB88-vdW": [9.0, 10.9, 12.1], "spread": [3.7, null, null]}}}, "fastest_reaction_by_r²SCAN+rVV10_at_250_C": {"equation": "Mo(NMe₂)₄ → C₈H₂₃MoN₄* + H*, by C–H scission, on the face's metal atoms", "doubts": ["Some of these results are doubtful; see the notes after them."], "sort": "scission of one of its C–H bonds on the face's metal atoms", "lengths_at_its_top_Å": {"C–H, parting": 1.79}, "reaction_energy_eV": {"r²SCAN+rVV10": -0.12, "rev-vdW-DF2": 0.22, "optB88-vdW": -0.14, "spread": "0.36 eV (300%)"}, "vibrations": "estimated", "log10_prefactor_per_second_at_250_C": 12.8, "notes_on_the_results": {"doubts": ["By r²SCAN+rVV10 at 250 °C its H could return within a second, so its rate holds only if that H is carried off.", "Other bonds changed too, or an inhibitor was pushed up, and the energies include that."]}}}, "SiO₂": {"cell": "1.45 nm², with 152 atoms in the slab and its layer, 1×1 k-points and a cutoff of 540 eV", "doubts": ["Some of these results are doubtful; see the notes after them."], "whole_molecule": {"held_by": "no bond or hydrogen bond, going by distances", "shortest_distances_Å": {"its N to an inhibitor's H": 2.55}, "height_of_its_Mo_above_the_undisturbed_layer's_highest_heavy_atom_Å": 2.1, "bader_charge_of_the_bound_molecule_e": 0.01, "binding_energy_eV": {"r²SCAN+rVV10": -0.65, "rev-vdW-DF2": -0.55, "optB88-vdW": -0.89, "HSE06-D3(BJ)": -0.67, "ωB97M-V": -0.82, "spread": "0.34 eV (52%)"}, "vibrations": "estimated", "desorption": {"log10_rate_constant_per_second": {"r²SCAN+rVV10": [12.2, "at once", "at once"], "rev-vdW-DF2": ["at once", "at once", "at once"], "optB88-vdW": [9.3, 11.1, 12.3], "HSE06-D3(BJ)": [12.0, "at once", "at once"], "ωB97M-V": [10.2, 11.9, 12.9]}}}, "notes_on_the_results": {"doubts": ["D3's coefficients for Mo switch near these structures, by a step of about 0.12 eV for each such atom, so HSE06-D3(BJ)'s values are less sure."]}}}, "precursor_on_a_layer_with_one_molecule_missing": {"TiN(100)": {"note": "These take the layer as given, though r²SCAN+rVV10 doesn't show it to stay at 350 °C.", "cell": "1.78 nm², with 187 atoms in the slab and its layer, 2×2 k-points and a cutoff of 510 eV", "not_searched": ["The clean face's reaction Mo(NMe₂)₄ → Mo(NMe₂)₃* + NMe₂* wasn't searched here."], "whole_molecule": {"held_by": "bonding of its N to the face's Ti and bonding of its Mo to the face's N", "shortest_distances_Å": {"its N to the face's Ti": 2.14}, "height_of_its_Mo_above_the_undisturbed_layer's_highest_heavy_atom_Å": -0.7, "bader_charge_of_the_bound_molecule_e": -0.72, "binding_energy_eV": {"r²SCAN+rVV10": -3.21, "rev-vdW-DF2": -2.56, "optB88-vdW": -2.91, "spread": "0.65 eV (20%)"}, "vibrations": "estimated", "desorption": {"log10_prefactor_per_second_at_250_C": 23.5, "log10_rate_constant_per_second": {"r²SCAN+rVV10": [-13.2, -6.2, -1.4], "rev-vdW-DF2": [-5.4, 0.1, 3.8], "optB88-vdW": [-9.6, -3.3, 1.0], "spread": [7.8, 6.3]}}}, "fastest_reaction_by_r²SCAN+rVV10_at_250_C": {"equation": "Mo(NMe₂)₄ → C₈H₂₃MoN₄* + H*, by C–H scission, on the face's metal atoms", "sort": "scission of one of its C–H bonds on the face's metal atoms", "lengths_at_its_top_Å": {"C–H, parting": 1.63}, "reaction_energy_eV": {"r²SCAN+rVV10": -2.79, "rev-vdW-DF2": -2.18, "optB88-vdW": -2.53, "spread": "0.61 eV (22%)"}, "vibrations": "estimated", "log10_prefactor_per_second_at_250_C": 12.7}}, "SiO₂": {"cell": "1.45 nm², with 135 atoms in the slab and its layer, 1×1 k-points and a cutoff of 540 eV", "doubts": ["Some of these results are doubtful; see the notes after them."], "whole_molecule": {"held_by": "no bond or hydrogen bond, going by distances", "shortest_distances_Å": {"its H to an inhibitor's H": 2.18}, "height_of_its_Mo_above_the_undisturbed_layer's_highest_heavy_atom_Å": 1.3, "bader_charge_of_the_bound_molecule_e": 0.01, "binding_energy_eV": {"r²SCAN+rVV10": -0.69, "rev-vdW-DF2": -0.66, "optB88-vdW": -1.01, "HSE06-D3(BJ)": -0.84, "spread": "0.35 eV (51%)"}, "vibrations": "estimated", "desorption": {"log10_rate_constant_per_second": {"r²SCAN+rVV10": [11.7, "at once", "at once"], "rev-vdW-DF2": [12.2, "at once", "at once"], "optB88-vdW": [8.0, 10.0, 11.4], "HSE06-D3(BJ)": [10.0, 11.7, 12.8], "spread": [4.2, null, null]}}}, "fastest_reaction_by_r²SCAN+rVV10_at_250_C": {"equation": "O–H* + Mo(NMe₂)₄ → O–Mo(NMe₂)₃* + HNMe₂", "sort": "exchange of its NMe₂ with the face's O–H", "lengths_at_its_top_Å": {"O–H, parting": 1.12, "H–N, forming": 1.38, "Mo–O, forming": 2.75}, "reaction_energy_with_the_by_product_in_the_gas_eV": {"r²SCAN+rVV10": -0.6, "rev-vdW-DF2": -0.49, "optB88-vdW": -0.85, "HSE06-D3(BJ)": -0.73, "spread": "0.36 eV (60%)"}, "desorption_barrier_of_the_by_product_eV": {"r²SCAN+rVV10": 0.46, "rev-vdW-DF2": 0.32, "optB88-vdW": 0.5, "HSE06-D3(BJ)": 0.36, "spread": "0.18 eV (39%)"}, "vibrations": "calculated and estimated", "log10_prefactor_per_second_at_250_C": 11.1, "notes_on_the_results": {"doubts": ["The search met a form of the layer that lies 0.30 eV below the one that it was given, and its energies count from that."]}}, "other_reactions": [{"equation": "O–[C₄H₁₂NSi]* + Mo(NMe₂)₄ → O–Mo(NMe₂)₃* + [C₄H₁₂NSi]NMe₂, where the inhibitor's group is in square brackets", "doubts": ["Some of these results are doubtful; see the notes after them."], "r²SCAN+rVV10": {"reaction_energy_with_the_by_product_in_the_gas_eV": 0.87}, "notes_on_the_results": {"doubts": ["Its saddle wasn't followed down to the reactants and the products.", "The search met a form of the layer that lies 0.30 eV below the one that it was given, and its energies count from that."]}}], "notes_on_the_results": {"doubts": ["The search met a form of the layer that lies 0.35 eV below the one that it was given, and its energies count from that.", "D3's coefficients for Mo switch near these structures, by a step of about 0.10 eV for each such atom, so HSE06-D3(BJ)'s values are less sure."]}}}, "comparison": {"about": "These are calculated steps on ideal slabs, and no forecast of whether or where a film grows, even where the methods agree. A rule that we built on such steps called 22 of 50 published cases of selective deposition rightly (44%), where always saying “no selectivity” gets 25. What follows comes from the same states as the rates above. The precursor's uptake is how often an empty site gains it for at least a second. Where the bound molecule stays that long, every collision is assumed to count, less any that a calculated saddle before that state turns back. Otherwise it's the collisions times the chance of its likeliest reaction that leaves its central atom there. It has a range where a product can fall back or carry that atom off, or where the whole molecule, if it ignored its neighbours, would fill most sites but leaves within a second, as the further step that uses that state up takes a second or no time. Where r²SCAN+rVV10 has a by-product leave within that second, its calculated exit is the further step, and gives no range. By our own criterion the inhibitor stays where a lone molecule takes the layer's form within 100 s at 100 Pa, and then can't return to the gas within a second. A form that loses an H to a metal, or an acidic one to a bare metallic nitride's N or a metal's adsorbed O (whose hop to the metal is assumed), stays instead unless it's over 0.2 eV uphill in free energy, with that H adsorbed or gone as H₂ at 0.1 Pa, and always where we lack the H's energy. The layer is then taken to be complete, unless heat removes one of its molecules, or takes one over the top of a scission on a metal (other than a β hydrogen's), within a second, which may only thin it, and the precursor then has no rate. Nor has it where a form that wouldn't last crosses such a top, or loses one of two fragments other than H, sooner than it returns to the gas. Otherwise, where no form stays the surface is taken to be clean, though a few molecules may still break there, and where only another form does, whose layer wasn't calculated, the precursor has no rate. A layer is full by our own cut-off on what a further molecule gains, and a missing molecule's site is as it was before the inhibitor came. Further bonds, cross-links and reactions of a molecule's leftover ligands are left out, and only a few sorts of loss were searched. A form that has given off a by-product is assumed not to return, though on a hydroxylated oxide it might, by taking a neighbouring OH's proton.", "the_inhibitor's_fate": {"TiN(100)": {"note": "These leave out a possible way of decomposing, which wasn't searched.", "r²SCAN+rVV10": ["stays", "stays", "doesn't stay"], "rev-vdW-DF2": ["reacts too slowly to stay", "doesn't stay", "doesn't stay"], "optB88-vdW": ["stays", "stays", "doesn't stay"]}, "SiO₂": {"r²SCAN+rVV10": ["stays", "stays", "stays"], "rev-vdW-DF2": ["stays", "stays", "stays"], "optB88-vdW": ["stays", "stays", "stays"], "HSE06-D3(BJ)": ["stays", "stays", "stays"], "ωB97M-V": ["stays", "stays", "stays"]}}, "log10_of_the_precursor's_uptake_on_TiN(100)_over_that_on_SiO₂": {"without the inhibitor": {"r²SCAN+rVV10": [0.0, 0.0, 0.0], "rev-vdW-DF2": [0.0, 0.0, 0.0], "optB88-vdW": [0.0, 0.0, 0.0], "spread": [0.0, 0.0, 0.0]}}, "at_250_C": {"the inhibitor": "By r²SCAN+rVV10, on TiN(100) the inhibitor stays, and on SiO₂ it stays. On TiN(100) the layer may decompose far sooner than calculated, by a scission that wasn't searched. On TiN(100) each of its molecules keeps a reactive group on its Si, whose further reactions are left out. On SiO₂ one more molecule would still lower the free energy, by up to 0.5 eV, so a real layer may be denser, and may block better. On SiO₂ each of its molecules keeps a reactive group on its Si, whose further reactions are left out. By rev-vdW-DF2, on TiN(100) it doesn't stay.", "without the inhibitor": "By r²SCAN+rVV10, on TiN(100) the precursor binds by 3.3 eV and stays, and is assumed to be taken up at every collision, which is an upper limit, as any barrier on its way in is left out. On SiO₂ the precursor is taken up by reacting (O–H* + Mo(NMe₂)₄ → O–Mo(NMe₂)₃* + HNMe₂), at about 10^4 s⁻¹. On SiO₂ DFT didn't search for a barrier on the way to that path's start, so the rate may be too high. Its calculated uptake is within tenfold on the two by all 3 methods. It's over 1 s⁻¹ on both by all 3 methods."}}, "run_times": {"about": "Measured hours of all the calculations that this pair draws on, most of which other records share. A card is a GPU.", "programs": ["dft", "dft", "PET-MAD-S 1.6.0", "dft-python", "simple-dftd3 1.7"], "r²SCAN+rVV10": {"core_hours": 1935.96}, "rev-vdW-DF2": {"core_hours": 177.89}, "optB88-vdW": {"core_hours": 182.06}, "HSE06-D3(BJ)": {"core_hours": 146.4, "card_hours": 0.1}, "ωB97M-V": {"core_hours": 352.54, "card_hours": 0.19}, "searches, and other runs": {"core_hours": 827.08, "card_hours": 0.25}}}